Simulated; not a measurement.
{"formula": "LaCdSbO", "space_group": "P4/nmm", "property": "lattice thermal conductivity", "of": {"temperature_K": 600}, "method": {"name": "the phonons' Boltzmann equation with three-phonon, four-phonon and isotope scattering, and wave-like tunnelling between branches, on forces from r²SCAN", "program": "The DFT code, phono3py 4.13 and FourPhonon 1.3, with our own scripts for the force constants", "known_error": "In our tests near 300 K, some in PBEsol, crystals that were too anharmonic for this method or had imaginary modes came out at 0.3 to 4 times the measured value."}, "notes": ["The crystal is taken as perfectly ordered, and any mixing of its elements on one kind of site, as in a solid solution, would usually lower the conductivity, and greatly if their masses differ widely.", "Wavevectors q are in the reciprocal axes of the conventional cell.", "The values leave out spin–orbit coupling.", "The remaining notes are on the crystal's structure and ground state.", "With spin–orbit coupling a gap in r²SCAN is usually too narrow, so it needn't be nearer the real one than the gap without."], "caution": "Some of these results are doubtful; see the notes after them.", "values": {"conductivity_W_per_m_K": null}, "structure": {"origin_choice": 2, "cell": {"a": 4.348, "c": 9.797}, "sites": [["La", "2c", 0.25, 0.25, 0.3878], ["Cd", "2a", 0.75, 0.25, 0], ["Sb", "2c", 0.25, 0.25, 0.8032], ["O", "2b", 0.75, 0.25, 0.5]], "relaxed_in": "r²SCAN", "starting_structure": "a calculated one, made by putting other elements into a structure from the Materials Project or the Crystallography Open Database and relaxing it with the learned potential PET-OMat"}, "ground_state": {"method": "r²SCAN", "program": "dft", "energy_above_hull_meV_per_atom": 0, "magnetic_order": "none"}, "notes_on_the_results": {"notes": ["The conductivity isn't settled, since at 600 K the calculated widths of its phonons are on average 8.7% of their frequencies, and we trust this perturbation theory only up to 8%. The fitted force constants give no imaginary phonon.", "The solution itself came to 1.23 W/(m K), as a mean over directions. That and the figures below may be far off, and count as no values. In our tests, crystals that were too anharmonic mostly came out at 0.4 to 0.9 times their measured conductivities, but CuI at 4 times. The force constants were fitted to the forces in 90 randomly displaced supercells, with Born charges found by perturbation theory with r²SCAN.", "By direction, the solution came to 1.42 W/(m K) in the plane of a and b, and 0.85 along c.", "The heat capacity is 1.76 MJ/(m³ K). In displacements as large as classical thermal motion's, the cubic forces are 26% of the harmonic ones. The strongest bonds set that figure, which says little of a loosely held atom. Over all the modes, most of which carry little heat, the phonons' widths are on average 8.7% of their frequencies. Four-phonon collisions make 15% of the scattering of those that carry the heat.", "Half of the heat is carried by phonons below 35 cm⁻¹, and nine tenths below 282, in a spectrum that reaches 469 and whose widest gap runs from 190 to 234. Half is carried by free paths of over 9.7 nm, in modes that hold 0.93% of the heat capacity. Half is carried by phonons that are faster than 1.9 km/s, and half by those that live longer than 5.3 ps. These medians follow whichever modes still carry the heat, so more scattering can raise them.", "By frequency, in steps of 50 cm⁻¹ from zero, the shares of the heat are 60, 21, 3, 2, 1, 6 and 3%, with 4% above 350. By branch, counted from the lowest at each wavevector, the first 6 carry 17, 15, 31, 5, 6 and 3%, and the other 18 together 23%.", "These are the 8 modes with the largest shares of the heat on this mesh of 1,183 wavevectors, each with its number of equivalent wavevectors, its frequency, speed and lifetime, and their joint share: branch 3 at q = (1/13, 0, 0), ×4, 25 cm⁻¹, 4.0 km/s, 40 ps, 9.5%; branch 3 at q = (0, 0, 1/7), ×2, 16 cm⁻¹, 3.3 km/s, 97 ps, 5.6%; branch 1 at q = (1/13, 0, 1/7), ×8, 15 cm⁻¹, 1.9 km/s, 50 ps, 4.1%; branch 3 at q = (1/13, 0, 1/7), ×8, 29 cm⁻¹, 3.7 km/s, 12 ps, 3.5%; branch 2 at q = (1/13, 1/13, 0), ×4, 21 cm⁻¹, 2.2 km/s, 37 ps, 2.2%; branch 2 at q = (1/13, 0, 0), ×4, 13 cm⁻¹, 2.1 km/s, 30 ps, 1.9%; branch 2 at q = (1/13, 1/13, 1/7), ×8, 23 cm⁻¹, 2.1 km/s, 19 ps, 1.8%; branch 1 at q = (1/13, 0, 0), ×4, 11 cm⁻¹, 1.9 km/s, 32 ps, 1.7%. The modes nearest Γ also stand for the longer waves that the mesh misses, so their shares, and those of the lowest frequencies, depend on the mesh. The four-phonon rates are sampled at random, so the lifetime and share of a mode that is scattered mostly that way can be far off.", "It would be 17% higher without four-phonon scattering, the same with one isotope of each element, and 1% lower by relaxation times, which treat every collision as resisting the flow. Tunnelling between modes gives 14% of it, or 0.17 W/(m K), which is left out of the shares of the heat above. Our own correction for the longest sound waves, which phono3py's mesh samples poorly, gives 12% of the conductivity. In grains of 100 nm, whose walls scatter every phonon, it is 0.97 W/(m K), or 79% as much. That includes 0.17 W/(m K) of tunnelling, which was calculated again with the walls' scattering added to the modes' widths. Of the heat in those grains, tunnelling aside, half is carried below 53 cm⁻¹ and nine tenths below 298, and the lowest three branches carry 52%. With tunnelling, the conductivity within such a grain is 1.17 W/(m K) along a, 1.17 along b and 0.57 along c. Tunnelling isn't calculated again for the mean values without four-phonon scattering and with one isotope of each element, but is held at 0.17 W/(m K).", "By the fitted force constants, the lowest optical mode at Γ is 50 cm⁻¹, moving the atoms mostly perpendicular to c, with 52% of its kinetic energy on La and 36% on Cd; and the lowest mode of the waves that double the cell, at Z, is 29 cm⁻¹, moving the atoms mostly perpendicular to c, with 75% of its kinetic energy on La and 15% on Sb. Under 40 cm⁻¹ the fit can be off by tens of cm⁻¹, and can hide a weak instability. A mode can be low because its atoms are heavy, so these shares needn't show which atom is held most loosely.", "At 600 K its phonons are strongly damped. Heat then also shifts their frequencies, which is left out, and can change the value by a third or more.", "A separate calculation of its harmonic spectrum, by frozen waves, found no imaginary mode at its own wavevectors.", "The remaining notes are on the crystal's structure and ground state.", "Without spin–orbit coupling, a narrow gap in r²SCAN of a compound of Sb, Te, Hg or Tl can be too wide as well as too narrow."]}, "run_times": {"this_property": ["Drawing of randomly displaced supercells: 1 s on 4 vCPUs (AMD EPYC).", "r²SCAN single point, 56 runs: from 7 s (32 atoms, 12 k-points) to 57 s (40 atoms, 3×3×3 k-mesh) on 16 vCPUs, summing to 14 min.", "r²SCAN single point, 38 runs: from 22 s (32 atoms, 8 k-points) to 56 s (32 atoms, 2×2×2 k-mesh) on 4 vCPUs (Intel Xeon), summing to 25 min.", "r²SCAN DFPT permittivity and Born charges with their ground state (8 atoms, 128 k-points, 432-point k-mesh for the density and further k-points of its own for the field's response): 70 s on 16 vCPUs (Intel Xeon).", "phono3py and FourPhonon, phonon Boltzmann transport with three-phonon scattering and randomly sampled four-phonon processes, after a fit of force constants to given forces (8 atoms, 1,183 three-phonon q-points): 2.1 min on 16 vCPUs (AMD EPYC).", "Together these used 6.2 vCPU-hours."]}}